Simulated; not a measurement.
{"formula": "GeS2", "space_group": "P4_2/nmc", "property": "quasiparticle band gap", "method": {"name": "G₀W₀ from r²SCAN, without phonons or spin–orbit coupling, but for the values that name the coupling", "program": "dft", "known_error": "In our tests on 44 semiconductors without heavy atoms, none an oxide, G₀W₀ from r²SCAN missed the measured band gap by 0.15 eV on average, and was more often too wide."}, "notes": ["For the gap with spin–orbit coupling, each band edge is moved as the coupling moves it in r²SCAN.", "Excitons absorb light below this gap: by some tens of meV in a covalent semiconductor, by up to several tenths of an eV in an oxide, and by 1 to 4 eV where molecular ions or separate groups, such as NO₂⁻ or VO₄³⁻, hold them.", "The DFT code gives the quasiparticle levels, and our own scripts extrapolate them in plane waves and k-points and interpolate them onto a denser mesh of k-points.", "Coordinates of k are in the reciprocal axes of the conventional cell.", "The remaining notes are on the crystal's structure and ground state.", "A real form can lie above another if it is made at high pressure or temperature. DFT can also misrank two forms, as r²SCAN puts rutile above anatase, and hcp Co above bcc."], "caution": "The crystal's structure or ground state is in some doubt; see the notes after the results.", "values": {"band_gap_eV": 2.74, "gap_type": "indirect", "valence_top_at": "near k = (0.4, 0, 0.08)", "conduction_bottom_at": "Γ", "least_direct_gap_eV": 2.92, "least_direct_gap_at": "Γ", "numerical_error_eV": 0.06, "quasiparticle_weight_at_valence_top": 0.76, "quasiparticle_weight_at_conduction_bottom": 0.8, "gap_between_the_same_states_in_r²SCAN_eV": 1.53, "gap_between_the_same_states_with_bare_exchange_eV": 8.7, "band_gap_with_spin_orbit_eV": 2.74, "least_direct_gap_with_spin_orbit_eV": 2.9}, "measured": ["Measured on GeS2 (phase not stated): band gap 3.4 eV."], "structure": {"origin_choice": 2, "cell": {"a": 3.476, "c": 11.006}, "sites": [["Ge", "2a", 0.75, 0.25, 0.75], ["S", "4d", 0.25, 0.25, 0.1221]], "relaxed_in": "r²SCAN+rVV10", "starting_structure": "a calculated one from the Materials Project"}, "ground_state": {"method": "r²SCAN+rVV10", "program": "dft", "energy_above_hull_meV_per_atom": 26, "band_gap_eV": 1.51, "magnetic_order": "none"}, "notes_on_the_results": {"notes": ["G₀W₀ starts from r²SCAN without rVV10, whose gap on this structure is 1.53 eV.", "On 64 k-points, with the screening and the empty bands cut off at 100 eV, G₀W₀'s gap is an unconverged 2.72 eV. Extrapolating the mesh, from 16 and 64 points, changes that by +0.03 eV. Extrapolating the basis, by runs with harder PAW files and cutoffs of up to 260 eV on a coarser mesh, and by a remainder that is fitted to higher cutoffs in small cells, changes it by −0.01 eV. An edge lies between the mesh's points, where the correction is interpolated. The numerical error is about ±0.06 eV, mostly from the basis.", "Spin–orbit coupling changes r²SCAN's gap by under 0.02 eV.", "The remaining notes are on the crystal's structure and ground state.", "The crystal lies 26 meV per atom above another structure of this formula, a measured one (COD 1528803) in space group I-42d, whose strongest bonds, judged by their lengths, form a three-dimensional network."]}, "run_times": {"this_property": ["G₀W₀@r²SCAN quasiparticle energies with their ground state, 6 runs (6 atoms): from 7 s (16 k-points, 328 bands, 100 eV screening cutoff) to 96 s (16 k-points, 1,292 bands, 260 eV screening cutoff) on 4 vCPUs (AMD EPYC), summing to 3.1 min.", "r²SCAN+rVV10 single point with band energies, 2 runs (6 atoms, 64 k-points): 4 s (bands at 1 k-point) and 15 s (bands at 10 k-points) on 4 vCPUs.", "r²SCAN single point, 2 runs (6 atoms): 6 s (64 k-points) and 7 s (288 k-points) on 4 vCPUs (AMD EPYC).", "r²SCAN single point with band energies, 2 runs (6 atoms, 64 k-points): 7 s (bands at 21 k-points) and 8 s (bands at 67 k-points) on 4 vCPUs (AMD EPYC).", "r²SCAN+SOC single point with band energies (6 atoms, 64 k-points, with a search for the band edges over many further k-points): 7 s on 4 vCPUs (AMD EPYC 9R45).", "r²SCAN single point with band energies (6 atoms, 64 k-points, bands at 1 k-point): 4 s on 4 vCPUs (Intel Xeon 6975P-C).", "Together these used 16 vCPU-minutes."]}}